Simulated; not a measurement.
{"material": "Y₅Si₃ on 6H-SiC(000-1)", "family": "contacts to silicon carbide", "design": {"semiconductor": "6H-SiC", "face": "(000-1)", "contact": "Y5Si3"}, "name": "Y₅Si₃ on 6H-SiC(000-1)", "semiconductor": "6H-SiC", "semiconductor_face": "(000-1)", "contact": "Y5Si3", "contact_structure": "Mn₅Si₃ type", "contact_space_group": "P6_3/mcm", "spin": "none, so any magnetic order is left out", "terminating_element": null, "segregated_element": null, "method": "Periodic cells of alternating semiconductor and contact, each with two interfaces and its own orientation of the contact, which takes the strain. The learned potential PET-MAD chose each cell's endings and arrangement. Our DFT code then relaxed all but the semiconductor's middle in r²SCAN (PAW, 480 eV). A barrier joins r²SCAN's Fermi level to the bulk's HSE06 band edges through the electrostatic potential in that middle, with spin–orbit coupling in the valence edge. It is the named face's, and the interface energy is the mean of that face's and the opposite one's. The interface energy is against the bulk semiconductor and the strained contact, whose strain energy is the learned potential's, at the chemical potentials given, which are in the middle of any range that is left free, and against the pure element for any added atoms. That with no reservoir has each cell at the potentials that favour it least, of those that the two crystals allow. A relaxation has settled once its forces are under 0.12 eV/Å and the next step promises under 0.03 eV, or once they are under 0.35 eV/Å and two steps have gained under 0.03 eV.", "check_against_measurements": {"summary": "This method failed its comparison with measurements on such contacts. Against 8 published barriers of cleanly laid or reacted contacts on bare 6H-SiC, it was 0.39 eV off (root mean square), and 0.18 eV too high on average. Seven more, on oxygen-covered 3C-SiC, were 0.71 eV too low. Over all 15, the difference between two contacts was 0.51 eV off, which is worse than the 0.41 eV of predicting none, and had the right sign in only 12 of 23 pairs that differ by 0.2 eV or more. Most compounds, and interface energies, are unchecked. The calculated gaps are 0.11 to 0.14 eV under the measured ones in Hara's thesis (Kyoto University). So these values are this method's, and aren't known to be a real contact's.", "properties": {}}, "notes": ["with one cell, the barrier is that of the arrangement found, and another search could give a different one", "on this polar face the barrier is rough, as the potential's slope in the semiconductor's middle is followed in a straight line to the face", "every interface is clean and at 0 K; the search lets the outer 3 to 4 Å of each crystal mix, which for a reactive metal can take up most or all of the contact, as that may be only 11 Å thick", "the search is short and can miss the lowest arrangement, and the barriers have no image lowering or band bending", "the k-mesh is shifted to leave out the zone's centre, so states at a band's very edge aren't sampled; a negative barrier means that the Fermi level lies in the band, and its size is rough", "VASP supplied the band edges' small steps from the k-mesh to the true extrema, and the spin–orbit shift", "the search could add or remove outer atoms, so the element that meets the contact needn't be the one that usually ends this face"], "electron_barrier_eV": 2.38, "hole_barrier_eV": 0.53, "hse06_band_gap_eV": 2.91, "interface_energy_J_per_m2": 1.48, "interface_energy_with_no_reservoir_J_per_m2": 1.53, "values_are": "means over the cells", "cells_without_a_result": 0, "barrier_standard_error_eV": 0.27, "barrier_standard_error_is": "from the 0.27 eV by which such a contact's cells usually scatter", "chemical_potentials_against_the_elements_eV": {"Si": -0.36, "C": -0.36, "Y": -1.08}, "cells": [{"contact_face": "(0001)", "contact_strains_percent": [-3.7, -3.7], "area_angstrom2": 57.4, "formula": "C63Si79Y25", "electron_barrier_eV": 2.38, "hole_barrier_eV": 0.53, "interface_energy_J_per_m2": 1.48, "rough_electron_barrier_at_the_opposite_face_eV": 0.82, "k_mesh": [4, 4, 1], "largest_force_eV_per_angstrom": 0.116, "relaxation_settled": true, "thickest_mixed_layer_angstrom": 0.1, "contact_atoms": 40, "contact_atoms_over_3.6_angstrom_from_the_semiconductors": 28, "structure_from_the_learned_potential": {"lattice_angstrom": [[6.153, 5.329, 0.0], [-7.692, 2.664, 0.0], [-1.631, 1.367, 39.881]], "species": ["Y", "Y", "Y", "Y", "Y", "Si", "Si", "Si", "Si", "Si", "Si", "Si", "Si", "Si", "Si", "C", "C", "C", "C", "C", "C", "C", "Si", "Si", "Si", "Si", "Si", "Si", "Si", "C", "C", "C", "C", "C", "C", "C", "Si", "Si", "Si", "Si", "Si", "Si", "Si", "C", "C", "C", "C", "C", "C", "C", "Si", "Si", "Si", "Si", "Si", "Si", "Si", "C", "C", "C", "C", "C", "C", "C", "Si", "Si", "Si", "Si", "Si", "Si", "Si", "C", "C", "C", "C", "C", "C", "C", "Si", "Si", "Si", "Si", "Si", "Si", "Si", "C", "C", "C", "C", "C", "C", "C", "Si", "Si", "Si", "Si", "Si", "Si", "Si", "C", "C", "C", "C", "C", "C", "C", "Si", "Si", "Si", "Si", "Si", "Si", "Si", "C", "C", "C", "C", "C", "C", "C", "Si", "Si", "Si", "Si", "Si", "Si", "Si", "C", "C", "C", "C", "C", "C", "C", "Y", "Si", "Y", "Y", "Si", "Y", "Si", "Si", "Y", "Y", "Y", "Y", "Si", "Si", "Y", "Si", "Y", "Y", "Y", "Y", "Si", "Y", "Si", "Y", "Si", "Y", "Y", "Y", "Si", "Si", "Y", "Si", "Y"], "cartesian_positions_angstrom": [[-1.528, 0.801, -14.188], [0.012, 5.341, -13.971], [2.754, 3.666, -12.746], [-2.786, 3.742, -12.772], [-6.104, 3.172, -12.73], [2.237, 6.565, -12.692], [-2.178, 6.57, -12.641], [-0.015, 2.752, -12.738], [-4.614, 4.439, -10.459], [-3.13, 1.726, -10.421], [4.684, 4.424, -10.404], [-0.013, 1.853, -10.434], [1.49, 4.492, -10.349], [-0.017, 7.038, -10.33], [-1.479, 4.471, -10.344], [-6.172, 3.549, -9.85], [-3.06, 3.542, -9.855], [3.08, 3.573, -9.853], [-1.536, 0.894, -9.834], [1.527, 6.222, -9.665], [-1.536, 6.206, -9.655], [0.009, 3.568, -9.68], [-1.536, 0.892, -7.902], [-3.07, 3.555, -7.906], [3.072, 3.56, -7.905], [-6.157, 3.548, -7.906], [1.538, 6.218, -7.815], [-1.538, 6.216, -7.808], [0.001, 3.557, -7.824], [-4.613, 2.681, -7.268], [-3.092, 5.323, -7.266], [1.549, 2.658, -7.27], [3.091, 5.324, -7.259], [0.0, 0.016, -7.257], [-1.549, 2.66, -7.262], [0.001, 5.329, -7.205], [-4.613, 2.673, -5.356], [-3.083, 5.326, -5.355], [-1.544, 2.662, -5.354], [0.002, 5.329, -5.326], [0.002, 0.01, -5.352], [1.545, 2.661, -5.357], [3.085, 5.326, -5.353], [-6.15, 3.553, -4.725], [3.076, 3.552, -4.725], [-3.076, 3.554, -4.724], [-1.544, 6.221, -4.725], [-1.538, 0.889, -4.723], [0.001, 3.545, -4.725], [1.546, 6.221, -4.725], [-6.153, 3.553, -2.831], [3.077, 3.553, -2.831], [-3.077, 3.553, -2.831], [-1.538, 6.217, -2.831], [-1.538, 0.888, -2.831], [0.0, 3.553, -2.831], [1.538, 6.217, -2.831], [0.0, 1.776, -2.204], [1.538, 4.441, -2.204], [-4.615, 4.441, -2.204], [4.615, 4.441, -2.204], [-3.077, 1.776, -2.204], [-1.538, 4.441, -2.204], [0.0, 7.105, -2.204], [0.0, 1.776, -0.317], [1.538, 4.441, -0.317], [-4.615, 4.441, -0.317], [4.615, 4.441, -0.317], [-3.077, 1.776, -0.317], [-1.538, 4.441, -0.317], [0.0, 7.105, -0.317], [-4.615, 2.664, 0.307], [-3.077, 5.329, 0.307], [-1.538, 2.664, 0.307], [0.0, 5.329, 0.307], [0.0, 0.0, 0.307], [1.538, 2.664, 0.307], [3.077, 5.329, 0.307], [-4.615, 2.664, 2.2], [-3.077, 5.329, 2.2], [-1.538, 2.664, 2.2], [0.0, 5.329, 2.2], [0.0, 0.0, 2.2], [1.538, 2.664, 2.2], [3.077, 5.329, 2.2], [0.0, 1.776, 2.831], [1.538, 4.441, 2.831], [-4.615, 4.441, 2.831], [4.615, 4.441, 2.831], [-3.077, 1.776, 2.831], [-1.538, 4.441, 2.831], [0.0, 7.105, 2.831], [-0.001, 1.777, 4.724], [1.539, 4.439, 4.73], [-4.611, 4.442, 4.721], [4.618, 4.437, 4.728], [-3.083, 1.774, 4.724], [-1.538, 4.437, 4.726], [0.001, 7.101, 4.726], [-6.148, 3.553, 5.334], [3.079, 3.55, 5.351], [-3.078, 3.549, 5.348], [-1.534, 6.209, 5.352], [-1.544, 0.89, 5.339], [-0.001, 3.552, 5.354], [1.536, 6.214, 5.356], [-6.14, 3.556, 7.22], [-1.555, 0.891, 7.229], [-3.087, 3.551, 7.249], [-0.001, 3.562, 7.254], [-1.526, 6.196, 7.255], [3.083, 3.547, 7.254], [1.535, 6.206, 7.265], [0.002, 0.01, 7.779], [1.533, 2.659, 7.847], [-3.072, 5.318, 7.863], [-1.548, 2.665, 7.859], [3.078, 5.322, 7.863], [-4.62, 2.659, 7.863], [0.012, 5.322, 7.906], [-0.001, 0.036, 9.635], [1.531, 2.649, 9.749], [-1.552, 2.673, 9.76], [-3.036, 5.33, 9.794], [-4.649, 2.65, 9.795], [3.074, 5.26, 9.794], [0.025, 5.379, 9.879], [-1.531, 6.276, 10.33], [-1.524, 0.858, 10.374], [3.082, 3.499, 10.376], [-6.178, 3.552, 10.41], [-0.01, 3.557, 10.394], [-3.112, 3.55, 10.448], [1.587, 6.217, 10.46], [-2.896, 1.739, 12.127], [-0.018, 3.126, 12.238], [-1.503, 7.608, 12.28], [-4.687, 4.762, 12.288], [-1.694, 4.249, 13.659], [1.065, 5.148, 14.261], [3.881, 5.295, 14.39], [-5.692, 2.68, 14.384], [-0.035, 1.945, 14.684], [-3.195, 2.603, 15.684], [-1.783, 6.393, 15.676], [2.927, 4.404, 17.291], [0.808, 6.304, 17.318], [-1.041, 1.013, 17.372], [-5.877, 3.83, 17.498], [-3.168, 4.718, 17.768], [-0.401, 3.77, 17.784], [-3.239, 2.05, 19.101], [-1.618, 6.833, 19.11], [-4.41, 5.161, 20.641], [-1.651, 4.192, 20.618], [1.048, 5.045, 20.879], [-5.639, 2.6, 20.838], [-0.057, 1.848, 20.914], [3.889, 5.255, 20.928], [-3.155, 2.354, 22.419], [-1.647, 6.569, 22.458], [2.946, 4.419, 23.999], [0.82, 6.296, 24.049], [-0.973, 0.97, 24.005], [-5.852, 3.845, 24.048], [-3.153, 4.746, 24.204], [-0.396, 3.742, 24.147]]}, "structure_relaxed_in_r2scan": {"lattice_angstrom": [[6.153, 5.329, 0.0], [-7.692, 2.664, 0.0], [-1.631, 1.394, 39.951]], "species": ["Y", "Y", "Y", "Y", "Y", "Si", "Si", "Si", "Si", "Si", "Si", "Si", "Si", "Si", "Si", "C", "C", "C", "C", "C", "C", "C", "Si", "Si", "Si", "Si", "Si", "Si", "Si", "C", "C", "C", "C", "C", "C", "C", "Si", "Si", "Si", "Si", "Si", "Si", "Si", "C", "C", "C", "C", "C", "C", "C", "Si", "Si", "Si", "Si", "Si", "Si", "Si", "C", "C", "C", "C", "C", "C", "C", "Si", "Si", "Si", "Si", "Si", "Si", "Si", "C", "C", "C", "C", "C", "C", "C", "Si", "Si", "Si", "Si", "Si", "Si", "Si", "C", "C", "C", "C", "C", "C", "C", "Si", "Si", "Si", "Si", "Si", "Si", "Si", "C", "C", "C", "C", "C", "C", "C", "Si", "Si", "Si", "Si", "Si", "Si", "Si", "C", "C", "C", "C", "C", "C", "C", "Si", "Si", "Si", "Si", "Si", "Si", "Si", "C", "C", "C", "C", "C", "C", "C", "Y", "Si", "Y", "Y", "Si", "Y", "Si", "Si", "Y", "Y", "Y", "Y", "Si", "Si", "Y", "Si", "Y", "Y", "Y", "Y", "Si", "Y", "Si", "Y", "Si", "Y", "Y", "Y", "Si", "Si", "Y", "Si", "Y"], "cartesian_positions_angstrom": [[-1.53, 0.729, -14.256], [-0.001, 5.345, -13.993], [2.75, 3.683, -12.71], [-2.786, 3.734, -12.777], [-6.094, 3.156, -12.734], [2.274, 6.553, -12.712], [-2.169, 6.585, -12.607], [-0.054, 2.686, -12.78], [-4.615, 4.439, -10.459], [-3.14, 1.718, -10.42], [4.695, 4.425, -10.383], [-0.017, 1.87, -10.442], [1.487, 4.494, -10.364], [-0.014, 7.038, -10.352], [-1.481, 4.48, -10.368], [-6.176, 3.555, -9.84], [-3.062, 3.539, -9.85], [3.086, 3.572, -9.836], [-1.535, 0.899, -9.835], [1.518, 6.22, -9.672], [-1.526, 6.201, -9.657], [0.004, 3.581, -9.692], [-1.536, 0.894, -7.899], [-3.07, 3.553, -7.904], [3.076, 3.559, -7.9], [-6.158, 3.552, -7.905], [1.534, 6.217, -7.822], [-1.531, 6.214, -7.81], [-0.001, 3.564, -7.833], [-4.614, 2.68, -7.266], [-3.087, 5.323, -7.261], [1.546, 2.662, -7.269], [3.089, 5.327, -7.258], [-0.0, 0.014, -7.255], [-1.545, 2.662, -7.259], [0.004, 5.329, -7.201], [-4.615, 2.673, -5.356], [-3.084, 5.325, -5.354], [-1.544, 2.662, -5.354], [0.002, 5.329, -5.326], [0.0, 0.01, -5.352], [1.543, 2.663, -5.358], [3.085, 5.326, -5.353], [-6.152, 3.555, -4.728], [3.076, 3.553, -4.728], [-3.077, 3.553, -4.727], [-1.544, 6.221, -4.728], [-1.538, 0.89, -4.726], [0.0, 3.547, -4.727], [1.545, 6.222, -4.728], [-6.153, 3.553, -2.831], [3.077, 3.553, -2.831], [-3.077, 3.553, -2.831], [-1.538, 6.217, -2.831], [-1.538, 0.888, -2.831], [0.0, 3.553, -2.831], [1.538, 6.217, -2.831], [0.0, 1.776, -2.204], [1.538, 4.441, -2.204], [-4.615, 4.441, -2.204], [4.615, 4.441, -2.204], [-3.077, 1.776, -2.204], [-1.538, 4.441, -2.204], [0.0, 7.105, -2.204], [0.0, 1.776, -0.317], [1.538, 4.441, -0.317], [-4.615, 4.441, -0.317], [4.615, 4.441, -0.317], [-3.077, 1.776, -0.317], [-1.538, 4.441, -0.317], [0.0, 7.105, -0.317], [-4.615, 2.664, 0.307], [-3.077, 5.329, 0.307], [-1.538, 2.664, 0.307], [0.0, 5.329, 0.307], [0.0, 0.0, 0.307], [1.538, 2.664, 0.307], [3.077, 5.329, 0.307], [-4.615, 2.664, 2.2], [-3.077, 5.329, 2.2], [-1.538, 2.664, 2.2], [0.0, 5.329, 2.2], [0.0, 0.0, 2.2], [1.538, 2.664, 2.2], [3.077, 5.329, 2.2], [0.0, 1.776, 2.831], [1.538, 4.441, 2.831], [-4.615, 4.441, 2.831], [4.615, 4.441, 2.831], [-3.077, 1.776, 2.831], [-1.538, 4.441, 2.831], [0.0, 7.105, 2.831], [-0.002, 1.777, 4.726], [1.537, 4.439, 4.73], [-4.612, 4.442, 4.722], [4.616, 4.437, 4.728], [-3.083, 1.774, 4.725], [-1.54, 4.438, 4.726], [0.001, 7.1, 4.726], [-6.148, 3.552, 5.332], [3.077, 3.551, 5.349], [-3.08, 3.549, 5.346], [-1.536, 6.21, 5.348], [-1.545, 0.889, 5.339], [-0.004, 3.552, 5.35], [1.536, 6.213, 5.354], [-6.143, 3.554, 7.216], [-1.557, 0.889, 7.228], [-3.088, 3.551, 7.243], [-0.001, 3.562, 7.248], [-1.529, 6.196, 7.247], [3.079, 3.549, 7.249], [1.534, 6.205, 7.26], [0.002, 0.009, 7.785], [1.531, 2.656, 7.846], [-3.077, 5.317, 7.859], [-1.55, 2.664, 7.855], [3.075, 5.323, 7.873], [-4.622, 2.658, 7.867], [0.009, 5.322, 7.904], [0.006, 0.031, 9.629], [1.532, 2.652, 9.739], [-1.544, 2.671, 9.742], [-3.041, 5.341, 9.775], [-4.654, 2.642, 9.789], [3.072, 5.262, 9.799], [0.018, 5.372, 9.862], [-1.536, 6.27, 10.33], [-1.515, 0.858, 10.383], [3.072, 3.509, 10.382], [-6.177, 3.551, 10.428], [-0.013, 3.549, 10.385], [-3.106, 3.553, 10.446], [1.572, 6.212, 10.487], [-2.876, 1.762, 12.082], [0.001, 3.136, 12.218], [-1.5, 7.627, 12.252], [-4.665, 4.71, 12.203], [-1.673, 4.262, 13.645], [1.086, 5.226, 14.056], [3.903, 5.351, 14.414], [-5.703, 2.678, 14.428], [0.001, 1.979, 14.668], [-3.194, 2.624, 15.666], [-1.776, 6.385, 15.648], [2.92, 4.405, 17.175], [0.807, 6.319, 17.293], [-1.055, 1.007, 17.342], [-5.876, 3.81, 17.518], [-3.168, 4.715, 17.795], [-0.403, 3.783, 17.814], [-3.235, 1.995, 19.098], [-1.632, 6.877, 19.109], [-4.421, 5.165, 20.608], [-1.663, 4.198, 20.583], [1.045, 5.068, 20.916], [-5.636, 2.607, 20.846], [-0.065, 1.836, 20.98], [3.896, 5.258, 20.992], [-3.15, 2.412, 22.43], [-1.65, 6.511, 22.469], [2.948, 4.416, 23.978], [0.828, 6.286, 24.035], [-0.97, 0.956, 23.978], [-5.844, 3.814, 24.052], [-3.145, 4.743, 24.259], [-0.403, 3.75, 24.231]]}}], "run_times": ["structure search with the learned potential PET-MAD (167 atoms): 559 s on 16 vCPUs (Intel Xeon).", "r²SCAN relaxation in our DFT code (167 atoms): 298 s on 16 vCPUs (AMD EPYC).", "r²SCAN single point in our DFT code (167 atoms): 395 s on 16 vCPUs (AMD EPYC)."]}